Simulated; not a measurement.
{"material": "amorphous Hf₄₆Al₃₀Si₂₄ oxide", "family": "amorphous high-κ oxides", "design": {"base": "Hf", "second": "Al", "second_percent": 30, "third": "Si", "third_percent": 24, "fourth": null, "fourth_percent": 0, "nitrogen": 0}, "nominal_atomic_percent": {"Al": 10.53, "Hf": 16.14, "O": 64.91, "Si": 8.42}, "method": "One cell of this glass, which learned potentials quenched from the melt and DFT then relaxed. One cell's values scatter about the glass's. Springs kept the hot anions from pairing. So fast a quench leaves more disorder than a real glass has, and the composition may really crystallise or unmix. VASP then calculated the cells in r²SCAN+rVV10 at one k-point, without spin. A cell counts as relaxed if no force is over 0.15 eV/Å. A learned potential proposes how the ions follow a strain or a field, and directions in which it slides are pinned. That can leave one cell's modulus a fifth too high. The moduli are Voigt's averages, an upper bound. Neighbours are counted within 1.32 times the cation's usual distance to its three nearest anions, and their means are over the cations. The mean bond length averages each kind of bond's median. The formation energy is from the elements' crystals and molecules, whose runs had their own cutoff and k-meshes, with no correction. The electrons' responses are plain r²SCAN's. The spectrum is of independent electrons on a finer mesh, with the empty bands raised by HSE06's shift. Tauc's line is fitted where α is 30,000 to 200,000 per cm, and no gap is given where it ends well below the cells' lowest transitions. The index is at 633 nm, from ε∞ in a finite field, with that spectrum's dispersion.", "check_against_measurements": {"summary": "Against measurements on dense films and bulk glasses of oxides and oxynitrides, this method's mean error, and its root-mean-square error in a change, were: density 1% low and 5% (45 cases); Young's modulus 18% low and 21% (29 cases); index 1% high and 3% (34 cases); dielectric constant κ 3% low and 37% (76 cases); Tauc gap 13% low and 23% (31 cases, and 1 with no value). Over amorphous materials of all sorts, they were 1% high and 2% for 50 bond lengths, and 1% high and 13% for 53 coordination numbers. No formation energy or thermal conductivity was compared.", "properties": {"density": {"bar": "met", "least_change_taken_as_resolved": "12%"}, "Young's modulus": {"bar": "missed, with an error in a change of 21% (23% among films), against a bar of 11% and 64% for predicting no change", "least_change_taken_as_resolved": "26%"}, "refractive index": {"bar": "missed, with an error in a change of 4.1% among films, against a bar of 3.5% and 19% for predicting no change", "least_change_taken_as_resolved": "7%"}, "dielectric constant κ": {"bar": "missed, with an error in a change of 37% (45% among films), against a bar of 15% and 90% for predicting no change", "least_change_taken_as_resolved": "57%"}, "Tauc gap": {"bar": "missed, with an error in a change of 23%, against a bar of 9% and 39% for predicting no change", "least_change_taken_as_resolved": "26%"}, "mean bond length": {"bar": "missed, with an error in a change of 2.7% among films, against a bar of 2% and 22% for predicting no change", "least_change_taken_as_resolved": "4%"}, "mean coordination number": {"bar": "missed, with an error in a change of 13% (15% among films), against a bar of 10% and 69% for predicting no change", "least_change_taken_as_resolved": "17%"}}}, "atoms_in_the_cell": {"Al": 10, "Hf": 16, "O": 65, "Si": 9}, "density_g_per_cm3": 5.855, "youngs_modulus_gpa": 114.135, "mean_coordination": 5.229, "mean_bond_length_angstrom": 1.936, "formation_energy_ev_per_atom": -3.355, "static_dielectric_constant": 11.333, "refractive_index": 1.813, "tauc_gap_ev": 6.054, "bulk_modulus_gpa": 87.728, "shear_modulus_gpa": 44.474, "electronic_dielectric_constant": 3.216, "hse06_gap_between_levels_at_gamma_ev": 5.911, "failures": [], "structure_from_the_learned_potential": {"cubic_cell_side_angstrom": 10.789, "positions_angstrom": {"Al": [[7.272, 9.751, 4.499], [0.3, 6.458, 1.984], [3.151, 9.95, 10.404], [9.666, 4.861, 5.236], [7.879, 2.562, 2.702], [7.771, 7.517, 10.239], [4.824, 9.448, 8.513], [0.379, 1.025, 0.136], [6.889, 5.288, 1.819], [5.387, 7.343, 4.333]], "Hf": [[6.327, 2.067, 5.293], [5.606, 5.561, 9.552], [4.254, 4.708, 6.38], [0.064, 7.256, 7.411], [0.921, 3.477, 1.993], [9.391, 1.384, 5.966], [3.586, 5.813, 1.791], [4.225, 10.422, 4.485], [9.179, 4.092, 0.105], [5.328, 8.542, 1.378], [1.59, 10.386, 7.698], [9.385, 8.957, 1.481], [4.233, 3.053, 2.896], [2.01, 1.698, 5.228], [1.762, 4.949, 4.718], [7.016, 7.076, 6.94]], "O": [[10.714, 4.239, 3.925], [6.59, 7.366, 8.945], [8.29, 8.764, 3.388], [4.857, 9.302, 10.271], [1.747, 8.476, 6.718], [6.041, 0.089, 5.23], [8.279, 4.245, 2.194], [9.236, 3.871, 6.694], [0.779, 6.677, 9.108], [10.697, 5.02, 1.11], [6.735, 8.219, 5.256], [4.26, 8.082, 7.578], [7.339, 8.516, 0.876], [10.696, 2.763, 0.1], [3.977, 8.443, 5.066], [8.79, 1.043, 2.616], [8.165, 3.068, 9.102], [0.63, 1.152, 6.744], [6.423, 1.116, 9.408], [0.247, 5.839, 5.916], [10.569, 9.897, 2.765], [7.518, 1.475, 6.984], [2.475, 0.15, 3.432], [7.116, 5.144, 7.832], [2.815, 6.292, 6.032], [5.699, 9.549, 3.176], [2.421, 3.534, 6.116], [6.324, 9.912, 7.779], [7.59, 5.804, 0.179], [0.429, 0.349, 9.258], [9.465, 5.102, 9.132], [3.384, 10.572, 8.694], [8.679, 10.557, 5.286], [2.777, 3.9, 1.439], [4.091, 1.374, 1.814], [8.901, 7.28, 7.241], [5.75, 3.645, 10.012], [3.793, 4.78, 4.086], [8.519, 6.146, 4.87], [6.209, 2.546, 3.281], [8.705, 0.006, 8.608], [6.834, 6.633, 3.01], [10.634, 9.23, 8.02], [1.699, 6.041, 2.943], [5.023, 6.665, 0.402], [1.949, 8.836, 9.831], [9.216, 8.482, 9.979], [5.559, 6.131, 5.681], [3.487, 9.595, 1.448], [9.508, 6.963, 2.537], [2.4, 6.517, 0.375], [0.511, 1.454, 1.971], [4.415, 7.307, 2.821], [2.9, 0.033, 6.05], [5.287, 4.57, 1.884], [0.317, 7.818, 0.846], [0.026, 1.314, 4.416], [5.488, 3.246, 6.547], [7.695, 2.504, 0.641], [2.109, 0.47, 0.44], [2.081, 2.981, 3.617], [9.865, 10.524, 0.233], [4.235, 5.342, 8.248], [8.279, 2.573, 4.67], [4.184, 1.788, 4.63]], "Si": [[3.212, 7.818, 6.386], [1.38, 7.449, 10.375], [8.282, 7.137, 3.618], [6.876, 2.519, 10.038], [10.303, 0.664, 3.014], [7.214, 0.392, 8.17], [9.888, 9.966, 9.355], [8.515, 4.336, 8.076], [2.923, 0.29, 1.876]]}}, "structure_relaxed_by_dft": {"cubic_cell_side_angstrom": 10.781, "positions_angstrom": {"Al": [[7.271, 9.749, 4.494], [0.292, 6.454, 1.978], [3.163, 9.943, 10.399], [9.634, 4.852, 5.223], [7.865, 2.543, 2.67], [7.767, 7.515, 10.227], [4.846, 9.407, 8.517], [0.395, 1.033, 0.13], [6.867, 5.298, 1.797], [5.378, 7.358, 4.33]], "Hf": [[6.335, 2.075, 5.284], [5.595, 5.558, 9.535], [4.239, 4.7, 6.364], [0.041, 7.255, 7.401], [0.916, 3.477, 1.99], [9.397, 1.376, 5.963], [3.578, 5.795, 1.801], [4.224, 10.426, 4.483], [9.162, 4.094, 0.107], [5.329, 8.515, 1.39], [1.606, 10.367, 7.698], [9.382, 8.948, 1.479], [4.227, 3.044, 2.909], [2.006, 1.694, 5.228], [1.74, 4.942, 4.719], [6.969, 7.107, 6.948]], "O": [[10.691, 4.226, 3.923], [6.558, 7.383, 8.958], [8.294, 8.767, 3.382], [4.859, 9.272, 10.276], [1.748, 8.46, 6.729], [6.044, 0.096, 5.211], [8.251, 4.239, 2.17], [9.204, 3.875, 6.689], [0.773, 6.676, 9.093], [10.681, 5.019, 1.106], [6.736, 8.219, 5.245], [4.282, 8.058, 7.558], [7.335, 8.508, 0.875], [10.681, 2.761, 0.113], [3.975, 8.45, 5.064], [8.797, 1.033, 2.602], [8.139, 3.082, 9.103], [0.625, 1.14, 6.736], [6.411, 1.107, 9.386], [0.224, 5.84, 5.902], [10.581, 9.876, 2.762], [7.509, 1.468, 6.966], [2.456, 0.144, 3.449], [7.099, 5.173, 7.853], [2.808, 6.288, 5.999], [5.696, 9.514, 3.188], [2.411, 3.534, 6.109], [6.348, 9.871, 7.77], [7.595, 5.802, 0.167], [0.445, 0.358, 9.246], [9.463, 5.102, 9.124], [3.411, 10.538, 8.683], [8.682, 10.533, 5.291], [2.783, 3.881, 1.444], [4.096, 1.334, 1.865], [8.866, 7.29, 7.238], [5.742, 3.645, 10.027], [3.783, 4.76, 4.09], [8.491, 6.137, 4.857], [6.201, 2.51, 3.267], [8.713, 0.028, 8.605], [6.819, 6.649, 2.984], [10.624, 9.226, 8.007], [1.687, 6.004, 2.925], [5.042, 6.639, 0.428], [1.939, 8.846, 9.818], [9.21, 8.483, 9.971], [5.542, 6.14, 5.676], [3.468, 9.569, 1.454], [9.499, 6.96, 2.531], [2.42, 6.524, 0.366], [0.535, 1.446, 1.969], [4.392, 7.293, 2.834], [2.901, 0.029, 6.056], [5.281, 4.558, 1.911], [0.321, 7.808, 0.841], [0.025, 1.317, 4.409], [5.529, 3.286, 6.528], [7.689, 2.472, 0.645], [2.122, 0.476, 0.433], [2.064, 2.98, 3.618], [9.879, 10.519, 0.235], [4.221, 5.34, 8.234], [8.28, 2.564, 4.647], [4.173, 1.791, 4.654]], "Si": [[3.211, 7.808, 6.375], [1.384, 7.445, 10.361], [8.268, 7.137, 3.611], [6.86, 2.508, 10.038], [10.313, 0.655, 3.008], [7.218, 0.385, 8.154], [9.892, 9.965, 9.351], [8.493, 4.348, 8.073], [2.901, 0.273, 1.888]]}}, "run_times": ["melt and quench on the learned potential PET-MAD-S 1.6 (with VASP's single points, to correct its pressure), 6 runs (97 to 102 atoms): 6,337 to 9,106 s each on 4 vCPUs (AMD EPYC).", "r²SCAN+rVV10 relaxation in VASP, 6 runs (97 to 102 atoms): 347 to 2,304 s each on 16 vCPUs (AMD EPYC).", "r²SCAN response to a field in VASP, 4 runs (97 to 102 atoms): 776 to 2,082 s each on 16 vCPUs (AMD EPYC, Intel Xeon).", "r²SCAN+rVV10 force constants in VASP, 4 runs (97 to 102 atoms): 607 to 708 s each on 16 vCPUs (AMD EPYC).", "r²SCAN+rVV10 elastic constants in VASP, 6 runs (97 to 102 atoms): 902 to 1,260 s each on 16 vCPUs (AMD EPYC).", "HSE06 levels in VASP, 4 runs (97 to 102 atoms): 180 to 250 s each on 16 vCPUs (AMD EPYC).", "r²SCAN optical spectrum in VASP, 4 runs (97 to 102 atoms): 589 to 677 s each on 16 vCPUs (AMD EPYC, Intel Xeon).", "r²SCAN response to a field in VASP (again, by damped steps, as the Born charges had missed their sum rule) (100 atoms): 2,963 s on 16 vCPUs (AMD EPYC)."]}